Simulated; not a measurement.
{"formula": "Rb2CuCl4", "space_group": "P4/mmm", "property": "relaxed structure and formation energy", "method": {"name": "r²SCAN+rVV10", "program": "dft"}, "notes": ["A learned potential took the relaxation's first steps, and DFT finished it. No distortion of lower symmetry was looked for, except any that an order of spins or orbitals brings, so the crystal may be unstable against one.", "The hull is built from a list of measured and predicted phases of these elements, in the same method. Most of those were relaxed by a learned potential and then loosely by DFT, which in a few left the potential's cell as it was.", "In our tests the cohesive energies of 22 transition metals missed by 0.4 eV per atom on average, and a compound carries its elements' errors in proportion.", "The formation energy is relative to bcc Rb, fcc Cu and Cl₂ molecules.", "Its gap is called direct or indirect in the zone of the magnetic cell, which is twice as large as the crystal's primitive cell and folds its bands.", "Without a U, the gap in r²SCAN+rVV10 of a compound with moments on an open d shell can be several times too narrow.", "r²SCAN+rVV10 can choose the wrong magnetic order, or give one to a crystal that really has none."], "values": {"formation_energy_eV_per_atom": -1.664, "energy_above_hull_meV_per_atom": 29, "cohesive_energy_eV_per_atom": 3.24, "band_gap_eV": 1.33, "gap_is_direct": false, "least_direct_gap_eV": 1.36, "density_g_per_cm3": 2.83, "volume_Å3_per_atom": 31.57, "magnetic_order": "antiferromagnetic", "kind_of_order_is_decided_in_this_method": true, "net_moment_μB_per_formula_unit": 0.0, "dimensions_of_bonding": 3, "is_polar": false, "nearest_neighbours_Å": {"Cu–Cl": 2.27, "Rb–Cl": 3.33}, "neighbours": {"Rb": "8 Cl at 3.33 Å [distorted RbCl₈ cube]", "Cu": "4 Cl at 2.27 Å [CuCl₄ square]", "Cl": "1 Cu at 2.27 Å and 4 Rb at 3.33 Å"}, "lowest_mixture_of_other_formulas": [{"formula": "RbCuCl3", "space_group": "I4/mcm", "share_of_atoms": 0.714, "formation_energy_eV_per_atom": -1.451, "structure_is_from": "the Materials Project"}, {"formula": "RbCl", "space_group": "Pm-3m", "share_of_atoms": 0.286, "formation_energy_eV_per_atom": -2.282, "structure_is_from": "the Materials Project"}], "energy_above_that_mixture_meV_per_atom": 25}, "measured": ["Measured on Rb2CuCl4 (Cmce): volume 28.70 Å³/atom (diffraction)."], "structure": {"cell": {"a": 7.245, "c": 4.21}, "sites": [["Rb", "2e", 0, 0.5, 0.5], ["Cu", "1a", 0, 0, 0], ["Cl", "4j", 0.222, 0.222, 0]], "relaxed_in": "r²SCAN+rVV10", "before_relaxation": {"source": "a calculated one from the Alexandria database", "space_group": "P4/mmm", "cell": {"a": 7.403, "c": 4.382}, "sites": [["Rb", "2e", 0, 0.5, 0.5], ["Cu", "1a", 0, 0, 0], ["Cl", "4j", 0.2191, 0.2191, 0]]}}, "notes_on_the_results": {"notes": ["The crystal lies 29 meV per atom above another structure of this formula, a measured one (COD 1528214) in space group Cmce. That structure has a formation energy of −1.693 eV per atom and 27.5 Å³ per atom, and is listed with 14 atoms in its primitive cell. On its own mesh of k-points, that structure's gap is 0.7 eV in r²SCAN+rVV10 (a full calculation may find another magnetic order, and a gap that differs by about 1 eV).", "The RbCl in the mixture lies 5 meV per atom below its usual form, which is in space group Fm-3m (COD 9009736).", "The relaxed crystal is itself among the listed phases, one from Alexandria."], "on_the_method": {"known_error": "On compounds with a large volume per atom in our tests, it missed measured formation enthalpies by 0.06 eV per atom and volumes by 1.7% on average. Its competing phases and elements may have used any of our builds. Put on one zero, their energies agreed within 0.13 meV per atom in nine of ten, but about one magnetic run in fifty ended in another state."}}, "run_times": {"relaxation_and_ground_state": ["The learned potential PET-MAD, first guess at the structure, which DFT may not use (7 atoms): 12 s on 4 vCPUs (Intel Xeon).", "r²SCAN+rVV10 single point, 13 runs: from 8 s (7 atoms, 48 k-points, light settings) to 24 s (7 atoms, 192 k-points, spin-polarised) on 4 vCPUs (Intel Xeon), summing to 3.3 min.", "r²SCAN+rVV10 single point (14 atoms, 96 k-points, spin-polarised): 9 s on 16 vCPUs (Intel Xeon).", "r²SCAN+rVV10 relaxation (7 atoms, 80 k-points, spin-polarised, 4 steps): 10 s on 16 vCPUs (Intel Xeon).", "r²SCAN+rVV10 single point with band energies, 3 runs (14 atoms, 96 k-points, spin-polarised): from 16 s (bands at 34 k-points) to 24 s (bands at 39 k-points) on 16 vCPUs (Intel Xeon), summing to 59 s.", "Together these used 35 vCPU-minutes."]}}